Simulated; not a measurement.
{"formula": "Y3AlO6", "space_group": "Cmc2_1", "property": "point defect", "of": {"defect": "F on O's site", "site": ["O", "8b", 0.1605, 0.0157, 0.2738]}, "method": {"name": "HSE06 supercell at one k-point, with the atoms held where r²SCAN left them after a search in PBEsol, and corrected for its size", "program": "VASP 6.6.1, with our DFT code for the band gap and the permittivities, and pydefect 0.10.1 for the correction", "known_error": "Twenty donors' levels were 0.13 eV from measured ones on average, but the eight deeper than 0.1 eV were 0.3 off and the worst 1.2."}, "notes": ["Each charge's spin was chosen at a k-point that splits degenerate levels, and in PBEsol unless another came close there, so a higher one may be the true one. Only the nearest neighbours are listed, so longer bonds may be left out.", "The remaining notes are on the crystal's structure and ground state.", "The gap in r²SCAN is typically 20 to 30% too narrow, by our tests."], "caution": "Some of these results are doubtful; see the notes after them.", "values": {"host_band_gap_eV": 6.08, "stable_charges": null, "transition_levels": [{"charges": "+1/0", "above_valence_band_eV": 5.41, "below_conduction_band_eV": 0.67}, {"charges": "0/-1", "above_valence_band_eV": null, "below_conduction_band_eV": null}]}, "structure": {"cell": {"a": 8.818, "b": 11.051, "c": 5.355}, "sites": [["Y", "4a", 0, 0.1032, 0], ["Y", "8b", 0.1927, 0.3941, 0.0447], ["Al", "4a", 0, 0.3056, 0.5813], ["O", "4a", 0, 0.2864, 0.2539], ["O", "4a", 0, 0.4548, 0.7065], ["O", "8b", 0.153, 0.238, 0.7453], ["O", "8b", 0.1605, 0.0157, 0.2738]], "relaxed_in": "r²SCAN", "starting_structure": "a calculated one from the Materials Project"}, "ground_state": {"method": "r²SCAN", "program": "our DFT code", "energy_above_hull_meV_per_atom": 15, "magnetic_order": "none"}, "notes_on_the_results": {"notes": ["Charges from +1 to −1 were calculated, in a supercell of 80 atoms whose images lie 10.3 Å apart. There, at one mean-value k-point, away from Γ, VASP relaxed 15 defect structures with PBEsol, and then, with r²SCAN, the best at each charge that the defect held. A relaxation stops, often at its first step in the second functional, once it is predicted to gain under 4 meV more in the first or 8 meV in the second, and that gain is counted. One that runs out of steps may have up to 50 meV left. The size correction (after Kumagai and Oba) uses a static permittivity of 12.8 to 13.7 by axis. Of three sites it is on the one that is lowest at a charge of +1, by 0.41 and 0.41 eV in PBEsol. Its other charges were started only there, and on another site its levels may differ. Of the four sites that O has, only three were calculated.", "VASP then ran HSE06 on four of the defect's structures and on the perfect cell, with the atoms held. Those are the states that were stable in r²SCAN or might become so, and the hybrid hasn't tested any other charge. The valence-band top is the perfect cell's highest level, moved by r²SCAN's step from its k-point to the true top, and the gap of 6.1 eV is HSE06's by our DFT code.", "The study in r²SCAN has these doubts. At a charge of −1, but for the move of the conduction-band bottom to HSE06's, electrons are bound hardly more deeply than in the perfect crystal, if at all, and may lie on the host. So that charge isn't counted. By this method an electron also traps itself in the perfect crystal, by 0.61 eV, so no more than the rest of its depth binds it to the defect. Whether a charge more negative than 0 is stable isn't known, since that turns on an energy that this method can't give. The hybrid ran only on its structures, so a level beside a charge of −1 isn't settled here either.", "As the Fermi level rises through the gap, the defect's charge seems to go from +1 to 0, then −1. (+1/0) lies 5.41 eV above the valence-band top and 0.67 eV below the conduction-band bottom. (0/−1) isn't settled, and came out 5.71 eV above the valence-band top and 0.36 eV below the conduction-band bottom.", "Counting from the valence-band top, the study from r²SCAN's energies, in the same gap, has (+1/0) at 5.01 eV; (0/−1) unsettled at 5.95 eV. That study's energy at a charge of 0 isn't plain r²SCAN's, whose self-interaction tends to spread a carrier. The trapped electron's energy is taken from its orbital, as calculated in the same structure without that carrier. Not all of that study's levels are settled.", "At a charge of +1, it has 4 Y at 2.27 to 2.44 Å and 2 O at 2.64 Å, where O had 4 Y at 2.18 to 2.28 Å and 2 O at 2.70 Å. At a charge of 0, with one unpaired electron and 67% of the atoms' spin on two Y, it has 4 Y at 2.33 to 2.44 Å and 4 O at 2.62 to 2.78 Å, where O had 4 Y at 2.18 to 2.28 Å and 4 O at 2.70 to 2.83 Å. At a charge of −1, with two unpaired electrons and 54% of the atoms' spin on two Y, it has 4 Y at 2.26 to 2.42 Å and 3 O at 2.63 to 2.70 Å, where O had 4 Y at 2.18 to 2.28 Å and 3 O at 2.70 to 2.83 Å.", "With self-interaction taken out, the study in r²SCAN traps an electron 1.06 eV from the conduction-band bottom, at a charge of 0. Methods can differ by half an eV or more on such a carrier, even on one structure.", "In r²SCAN another spin lay about as low at a charge of −1. The hybrid wasn't run with that spin, so such a charge may be more stable than it seems here.", "HSE06 often makes so wide a gap too narrow, by a few tenths of an eV or, in the widest, by over 2 eV, so levels may lie further from one edge or both than is given, and one just inside the true gap may be missed.", "The remaining notes are on the crystal's structure and ground state.", "Learned potentials relaxed some other structures of this formula and put them higher, and DFT didn't calculate them, so one may still be lower."]}, "run_times": {"this_property": ["Our DFT code, r²SCAN single point (20 atoms, 48 k-points): 19 s on 4 vCPUs (Intel Xeon Platinum 8488C).", "Our DFT code, HSE06 single point with band energies (20 atoms, 36 k-points, bands at 5 k-points): 1.9 min on 16 vCPUs (AMD EPYC).", "Our DFT code, r²SCAN single point with band energies (20 atoms, 90 k-points, bands at 4 k-points): 14 s on 4 vCPUs (AMD EPYC 9R45).", "Our DFT code, r²SCAN DFPT Γ-point phonons, permittivity and Born charges with their ground state (20 atoms, 48 k-points, further k-points of its own for the field's response): 39 s on 16 vCPUs (AMD EPYC).", "pydefect, finite-size charge corrections, 24 runs: 2 to 4 s each on 4 vCPUs, summing to 53 s.", "Its runs, timed or not, include those on the perfect crystal, and the semilocal search for the defect's structures."]}}